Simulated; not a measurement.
{"property": "core-level binding energies and their shifts (XPS)", "surface": "amorphous SiO₂ with 4.1 OH per nm²", "species": "What this step leaves on the surface.", "step": "First ligand exchange, on amorphous SiO₂ with 4.1 OH per nm²: SiH₃(NSi₂H₆) binds at O–H and loses H as H₂", "equation": "O–H* + SiH₃(NSi₂H₆) → O–SiH₂(NSi₂H₆)* + H₂", "notation": "A star marks what is bound to the surface. NSi₂H₆ is disilylamido.", "molecules": ["SiH₃(NSi₂H₆), trisilylamine (TSA)", "H₂, hydrogen"], "structure_from": "r²SCAN+rVV10 in our DFT code relaxed it, after a search with a learned potential. In that functional the step's energy is -1.56 eV, where a negative one is downhill. That doesn't show that the step occurs, and the product may have lower forms.", "series": ["Core levels after a step on several surfaces: SiH₃(NSi₂H₆) binds at X–H and loses H as H₂, changing the surface", "Core levels after a step on amorphous SiO₂ with 4.1 OH per nm²: a precursor of Si binds at O–H and loses H as H₂, changing the rest of the precursor", "Core levels after a step on amorphous SiO₂ with 4.1 OH per nm²: SiH₃(NSi₂H₆) binds at O–H and loses L as HL, changing which ligand L reacts"], "slab": "The slab was cut from a glass that the learned potential PET-MAD-S 1.6 quenched from the melt, and that r²SCAN+rVV10 relaxed to zero stress. Its lower part is held, and the cut bonds there are capped with H or OH. That potential chose which silanols to condense, and annealed the top, and r²SCAN+rVV10 then chose among several forms. Here its cell has 60 O, 32 Si, 19 H and N in all, on 1.45 nm², which makes 0.69 of the added species per nm². This is one patch of 1.5 nm² of one glass, whose sites differ from each other and from other patches'. It has strained small rings, and hollows about 5 Å deep. The clean face is metastable, as a rearranged form of a slab of 101 atoms lies about 1.6 eV lower in r²SCAN+rVV10.", "definition": "A binding energy is the energy that takes one electron out of that atom's core shell, with the other electrons relaxed and the nuclei held, as in the main line of an X-ray photoelectron spectrum (XPS). It counts from the clean face's vacuum level, with the substrate's own lines held where they are on the clean face, as spectra are aligned in practice. A measured spectrum counts from the sample's Fermi level, and so lies several eV lower, so it's the distances between the lines here, the substrate's included, that compare with one. A shift is this line less the other, so that a positive one is a higher binding energy. Its initial-state part is the change in the depth of the shell's Kohn–Sham level without a hole, and its final-state part is the rest, which is negative where the hole is better screened. Satellites, multiplets and vibrations are left out.", "method": "Plane-wave PAW DFT in VASP 6.6.1, in r²SCAN, HSE06 and PBEsol, all on that one structure, with a cutoff of 450 eV, real-space projectors, Gaussian smearing of 0.05 eV, the Γ point, and the Coulomb kernel cut off across the vacuum. The PAW files are O, Si_GW, H and N_GW. Each energy is the difference of two self-consistent total energies, with and without the hole (ΔSCF). The hole is spherical and has no spin, and the rest of the core is frozen. The runs have no spin. The electron leaves the slab. Our own classical correction turns the thin slab, with a hole in every cell, into a thick solid with one hole. It treats the hole as a charge in a layered dielectric (after Komsa and Pasquarello, Phys. Rev. Lett. 110, 095505, 2013), whose permittivity is the slab's own answer to a field in r²SCAN. With a hole the bands' fillings are held, with few or no empty bands, so VASP's warnings of too few bands and of their order are expected. The energy is minimised until a step gains under 3 meV, or for at most 16 steps (twice, if those still gain over 30), in PBEsol from the ground state's orbitals, and then in each other functional from the last one's. That aims at the state which grows out of the ground state, though where the hole pulls an empty level down, electrons can drift into it. Charges are Bader's, from critic2, and count the hole's own. They're only a rough guide to a shift, since a hole makes its atom's basin swell, and the border between two atoms of one element moves easily. So a species' gain of Bader electrons overstates what the hole draws from the slab, most of all where its atom is bonded to the surface. A bond here is a distance within about 0.4 Å of the sum of two covalent radii. For H that is 0.3 Å, so a line's fragment may be named without an H that bridges to the surface.", "scale": "The calculation gives only differences, so each functional is made to match one measured line of each element, which no shift depends on: Si 2p3/2 at 107.1 eV in SiH4 gas (our estimate from the 107.3 eV that Ozaki et al., 2016 give for Si 2p, which we take for the doublet's centre); N 1s at 405.52 eV in NH3 gas (as given by Jana and Herbert, 2023); O 1s at 539.9 eV in H2O gas (as given by Ozaki et al., 2016).", "known_errors": "Our lab check was on OH, water and small molecules on oxides, half of them on TiO₂. r²SCAN missed 14 measured shifts between two lines of one element in one sample by 0.30 eV on average, or 11% of their mean size (HSE06 by 0.31 eV and PBEsol by 0.29 eV), and by 1.1 at most, and had the right sign in 14 of the 14 of 0.2 eV or more. It missed 4 distances between lines of unlike elements by 0.34 eV on average, or 0.16% (HSE06 by 0.26 eV and PBEsol by 0.53 eV), and by 0.5 at most. That met our own marks. It had no case like this one, with such a species on this sort of substrate, so these values' errors may be larger. On the molecules by which we chose the PAW files, r²SCAN's shifts differed on average from those of all-electron PySCF, whose whole core relaxes, by 0.18 eV for Si (7%; 6 molecules; 0.11 eV in the final-state part alone), 0.04 eV for N (1%; 8 molecules; 0.02 eV in the final-state part alone) and 0.03 eV for O (2%; 8 molecules; 0.05 eV in the final-state part alone). In tests on a few insulators and semiconductors, a line moved by 0.03 eV on average and 0.16 at most with the holes twice as far apart, at the same coverage (21 holes, in PBEsol); by 0.03 eV on average and 0.10 at most with a thicker slab (9 holes, in PBEsol); by 0.01 eV on average and 0.08 at most with a finer k-mesh (15 holes, in PBEsol); by 0.03 eV on average and 0.13 at most with a cutoff of 600 eV and exact projectors (9 holes, in r²SCAN). Between our thin slabs of one compound, the distance of the substrate's own lines from each other varies by up to about 0.4 eV (0.7 in SrTiO₃). No shift of a surface species from a free molecule was checked against measurements, and such a one also has the error of the face's vacuum level. The lines are for this coverage, and include the field of the species in the other cells. In three PBEsol tests outside metals, a quarter of the coverage moved a line by 0.14 to 0.37 eV, or 14 to 27% of the species' change to the vacuum level. A line also depends on its structure: bonds 0.02 Å shorter moved one molecule's Hf 4f by 0.22 eV.", "substrate": {"about": "Its own lines are of a hole on one atom near the clean slab's middle, which is only 5 Å under its outermost atoms, moved by their initial-state shifts to the mean of that element's atoms there.", "binding_energy_eV": {"Si 2p3/2": {"r²SCAN": 108.86, "HSE06": 108.91, "PBEsol": 108.59}, "O 1s": {"r²SCAN": 538.2, "HSE06": 538.17, "PBEsol": 538.16}}, "standard_deviation_of_those_atoms'_levels_in_r²SCAN_eV": {"Si": 0.18, "O": 0.16}, "electronic_permittivity_in_the_slab's_middle_in_r²SCAN": 2.3, "change_of_the_vacuum_level_from_the_clean_face's_in_r²SCAN_eV": -0.13}, "lines": [{"line": "Si 2p3/2", "atom": "Si1", "which_is": "Si in H8NSi3, bonded to 2 H and N, and to O of the surface", "atoms_like_it_with_itself": 1, "bond_lengths_ang": {"H": [1.48, 1.48], "N": [1.72], "surface O": [1.64]}, "height_over_the_clean_face's_outermost_heavy_atom_ang": 0.6, "binding_energy_eV": {"r²SCAN": 107.5, "HSE06": 107.51, "PBEsol": 107.35}, "shifts": [{"from": "the substrate's own line", "eV": {"r²SCAN": -1.36, "HSE06": -1.4, "PBEsol": -1.24}, "initial-state_part_in_r²SCAN_eV": -1.29, "final-state_part_in_r²SCAN_eV": -0.07}, {"from": "free SiH3(NSi2H6)'s Si bonded to 3 H and N", "eV": {"r²SCAN": 0.34, "HSE06": 0.36, "PBEsol": 0.24}, "initial-state_part_in_r²SCAN_eV": 0.92, "final-state_part_in_r²SCAN_eV": -0.58}], "in_r²SCAN": {"bader_charge_without_and_with_the_hole_e": [2.91, 2.54], "species'_gain_of_bader_electrons_with_the_hole": 0.21, "correction_for_the_hole's_images_already_included_eV": 2.38}}, {"line": "N 1s", "atom": "N2", "which_is": "N in H8NSi3, bonded to 3 Si", "atoms_like_it_with_itself": 1, "bond_lengths_ang": {"Si": [1.72, 1.73, 1.75]}, "height_over_the_clean_face's_outermost_heavy_atom_ang": -0.1, "binding_energy_eV": {"r²SCAN": 403.6, "HSE06": 403.62, "PBEsol": 403.69}, "shifts": [{"from": "free SiH3(NSi2H6)'s N bonded to 3 Si", "eV": {"r²SCAN": -0.27, "HSE06": -0.25, "PBEsol": -0.32}, "initial-state_part_in_r²SCAN_eV": 0.44, "final-state_part_in_r²SCAN_eV": -0.71}], "in_r²SCAN": {"bader_charge_without_and_with_the_hole_e": [-2.31, -1.72], "species'_gain_of_bader_electrons_with_the_hole": 0.1, "correction_for_the_hole's_images_already_included_eV": 2.33}}, {"line": "Si 2p3/2", "atom": "Si3", "which_is": "Si in H8NSi3, bonded to 3 H and N", "atoms_like_it_with_itself": 2, "bond_lengths_ang": {"H": [1.48, 1.48, 1.48], "N": [1.75]}, "height_over_the_clean_face's_outermost_heavy_atom_ang": -0.7, "binding_energy_eV": {"r²SCAN": 106.65, "HSE06": 106.65, "PBEsol": 106.55}, "shifts": [{"from": "the substrate's own line", "eV": {"r²SCAN": -2.21, "HSE06": -2.26, "PBEsol": -2.04}, "initial-state_part_in_r²SCAN_eV": -1.98, "final-state_part_in_r²SCAN_eV": -0.23}, {"from": "free SiH3(NSi2H6)'s Si bonded to 3 H and N", "eV": {"r²SCAN": -0.51, "HSE06": -0.5, "PBEsol": -0.56}, "initial-state_part_in_r²SCAN_eV": 0.24, "final-state_part_in_r²SCAN_eV": -0.75}], "in_r²SCAN": {"bader_charge_without_and_with_the_hole_e": [2.72, 2.06], "species'_gain_of_bader_electrons_with_the_hole": 0.07, "range_of_the_like_atoms'_initial-state_shifts_from_this_one_eV": [0.0, 0.3], "correction_for_the_hole's_images_already_included_eV": 2.28}}, {"line": "O 1s", "atom": "O4", "which_is": "surface O bonded to Si, and to Si of the species", "atoms_like_it_with_itself": 1, "bond_lengths_ang": {"Si": [1.61], "species Si": [1.64]}, "height_over_the_clean_face's_outermost_heavy_atom_ang": -0.5, "binding_energy_eV": {"r²SCAN": 538.0, "HSE06": 537.94, "PBEsol": 537.98}, "shifts": [{"from": "the substrate's own line", "eV": {"r²SCAN": -0.2, "HSE06": -0.23, "PBEsol": -0.18}, "initial-state_part_in_r²SCAN_eV": -0.23, "final-state_part_in_r²SCAN_eV": 0.03}], "in_r²SCAN": {"bader_charge_without_and_with_the_hole_e": [-1.63, -0.91], "correction_for_the_hole's_images_already_included_eV": 2.28}}], "agreement_of_the_functionals": {"shifts_whose_sign_they_agree_on": 6, "shifts_whose_sign_they_disagree_on": 0, "their_mean_span": "0.11 eV, or 14% of the shifts' mean size"}, "clean_face's_top_atoms'_binding_energies_in_r²SCAN_eV": ["O bonded to H and Si, 0.0 Å deep: 537.80", "O bonded to H and Si, 0.4 Å deep: 538.92", "Si bonded to 4 O, 1.7 Å deep: 108.88", "O bonded to 2 Si, 2.8 Å deep: 538.15"], "structure": {"about": "In Å, with z along the outward normal. The atoms with lines are numbered, and the rest of the species and the slab's nearest atoms follow.", "cell_ang": [[12.048, 0.0, 0.0], [-0.184, 12.041, 0.0], [0.0, 0.0, 22.0]], "atoms": ["Si1 0.00 0.00 0.00", "N2 1.58 0.03 -0.69", "Si3 2.29 -1.47 -1.24", "O4 -1.17 0.34 -1.09", "H -0.08 0.98 1.10", "H -0.27 -1.38 0.47", "Si 2.54 1.47 -0.67", "H 2.97 -2.17 -0.12", "H 1.21 -2.34 -1.78", "H 3.28 -1.14 -2.29", "H 1.71 2.60 -0.21", "H 3.68 1.32 0.28", "H 3.14 1.76 -2.00", "Si -1.93 1.52 -1.89", "H 5.35 1.27 -0.60", "O -3.50 1.36 -1.64", "O -1.65 1.34 -3.50", "O -1.29 2.97 -1.42", "H -2.16 -3.06 -0.46", "O 6.07 0.85 -1.08", "O 0.92 4.74 -1.89", "O 5.86 -1.88 -3.27", "O 0.59 2.46 -3.07", "O 0.66 -2.79 -4.55", "O 4.85 -3.82 -1.83", "Si -0.23 3.72 -2.41", "H 6.12 -0.85 -0.78", "O 2.82 2.33 -5.18", "O 6.17 -1.81 -0.64", "Si 6.09 -2.77 -1.91", "O 0.45 -0.14 -4.15", "O 1.40 6.88 -3.50", "Si -0.13 1.38 -4.07", "O 5.09 3.26 -4.25", "O 2.69 4.54 -3.87", "O -2.15 -3.87 -0.96", "Si 3.66 3.69 -4.84"]}, "run_times": ["the ground state of a slab in VASP, in PBEsol and then r²SCAN and then HSE06, with its answer to a field (112 atoms): 912 s on 16 vCPUs (AMD EPYC).", "a core hole of a slab in VASP, in PBEsol and then r²SCAN and then HSE06, 4 runs (112 atoms): 373 to 523 s each on 16 vCPUs (AMD EPYC, Intel Xeon)."]}